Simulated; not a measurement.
{"formula": "YTiNi", "space_group": "P4/nmm", "property": "Bader charges", "method": {"name": "r²SCAN, with Bader's analysis of the density", "program": "our DFT code", "known_error": "In our tests on over 100 crystals, our DFT code's and VASP's mean charges of an element differed by 0.01 e in the median, and by about 0.3 e at most, in perchlorates, where our DFT code's match a calculation with all the electrons."}, "notes": ["A Bader charge is not an oxidation state: in a salt it's usually smaller, and in an alloy it also counts how the atoms share the space.", "Our own script averages the atoms' charges, and gives any maximum of the density on a bond between two like atoms of a non-metal or metalloid to those atoms.", "Electrons between the atoms, as in an electride, count as an atom's unless the density has a maximum there."], "values": {"mean_charges_e": {"Y": 1.37, "Ti": 1.05, "Ni": -2.43}, "mean_basin_volumes_Å3": {"Y": 18.3, "Ti": 12.4, "Ni": 27.4}}, "structure": {"origin_choice": 2, "cell": {"a": 4.316, "c": 6.237}, "sites": [["Y", "2c", 0.25, 0.25, 0.3726], ["Ti", "2a", 0.75, 0.25, 0], ["Ni", "2c", 0.25, 0.25, 0.8146]], "relaxed_in": "r²SCAN", "starting_structure": "a calculated one from the Alexandria database"}, "ground_state": {"method": "r²SCAN", "program": "our DFT code", "energy_above_hull_meV_per_atom": 0, "magnetic_order": "none"}, "run_times": {"this_property": ["Our DFT code, r²SCAN single point with Bader charges (6 atoms, 720 k-points): 18 s on 4 vCPUs (AMD EPYC)."]}}